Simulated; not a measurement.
{"guest": "Ru", "face": "Pt(111)", "about": "Ru in place of Pt, from the face inwards. That bears on whether it gathers at the face of a growing film of Pt, or is buried in it.", "method": "Plane-wave PAW DFT in VASP 6.6.1, with its usual datasets at 450 eV. rev-vdW-DF2 made the structures, from the proposals of the learned potential PET-MAD. RPBE, BEEF-vdW and r²SCAN+rVV10 are single points on those, with all lengths scaled to each one's own lattice. The face is an ideal one, in a small cell with no other defect, and energies are electronic unless they say otherwise. The slab is Pt42, 11.4 Å thick with its lowest 14 atoms held, in a cell of 0.47 nm² by 24.9 Å. Its k-mesh is 3×3 for structures and 5×5 for energies, which are extrapolated from a Gaussian smearing of 0.2 eV, and have a dipole correction. The slab's runs have no spin, and each state was tested for a magnet from one start in rev-vdW-DF2. Against rev-vdW-DF2's, lengths are +1.0% in RPBE, +1.1% in BEEF-vdW, -0.4% in r²SCAN+rVV10. The guest is counted from solid Ru, and the atom that it replaces from solid Pt.", "search": "One Pt atom was replaced in each of 3 of its planes. At each site, PET-MAD relaxed 32 starts up to 1.5 Å off the site, and DFT the lowest one or two that stayed within 2.4 Å of it and left the other atoms on theirs. Any structure in which whole planes of the film had slid was set aside, even if lower, since these values are for the unfaulted film. The guest may be lower between the atoms, on top of the face, or where a neighbour has filled the site, none of which is sought here, and nor is any barrier.", "known_errors": ["Our check against measurements, mostly quoted ones, had only lone atoms in pure metals, with no halogen and only two on a lattice site. It added the interstitials' zero-point energies. For the deepest H's energy against the enthalpy of solution in the bulk, in 14 cases (H), rev-vdW-DF2 was off by a mean 0.11 eV (24% of their mean size), and by 21% in the changes between them, which met our mark. The first figure is 42% in RPBE, 52% in BEEF-vdW and 23% in r²SCAN+rVV10. For the face's state against the deepest, beside the enthalpy of segregation, in 15 cases (C, S, Si and H), rev-vdW-DF2 was off by a mean 0.29 eV (23% of their mean size), and by 56% in the changes between them, which missed our mark. The first figure is 25% in RPBE, 25% in BEEF-vdW and 30% in r²SCAN+rVV10. Those on a lattice site were off by 0.70 eV (50%) and 0.75 eV (79%), against measurements that we had marked beforehand as weak.", "In random samples, the differences between a case's states and tops moved by a mean 0.01 eV (1% of their mean size) and at most 0.10 eV, in 174 cases, with two more k-points each way in rev-vdW-DF2. Lone atoms' formation energies then moved by a mean 0.01 eV (1% of their mean size) and at most 0.14 eV, in 171 cases. The Bader charges' grid wasn't tested.", "Our DFT code, a second code with its own datasets, differed on the energies between states and tops by a mean 0.02 eV (1% of their mean size) and at most 0.14 eV, in 122 cases, and in r²SCAN+rVV10 by a mean 0.02 eV (1% of their mean size) and at most 0.15 eV, in 122 cases. It didn't repeat the formation energies.", "On lattice sites, a larger slab moved those differences in rev-vdW-DF2 by a mean 0.11 eV (13% of their mean size) and at most 0.53 eV, in 18 cases, and the formation energies by a mean 0.09 eV (5% of their mean size) and at most 0.59 eV, in 20 cases.", "Between the atoms, a larger slab moved those differences in rev-vdW-DF2 by a mean 0.08 eV (4% of their mean size) and at most 0.37 eV, in 9 cases, and the formation energies by a mean 0.05 eV (4% of their mean size) and at most 0.20 eV, in 9 cases.", "With three times the starts, on the same potential, 1 of 119 states and 1 of 15 tops were new or over 0.05 eV lower."], "sites": [{"site_under_the_outermost_atoms_Å": 0.0, "the_guest_lies": "in the site", "formation_energy_eV": {"rev-vdW-DF2": 0.68, "RPBE": 0.69, "BEEF-vdW": 0.71, "r²SCAN+rVV10": 0.72, "range": "0.04 eV, 6% of their mean size", "signs": "agree"}, "energy_over_that_at_4.6_Å_eV": {"rev-vdW-DF2": 0.67, "RPBE": 0.69, "BEEF-vdW": 0.65, "r²SCAN+rVV10": 0.72, "range": "0.07 eV, 10% of their mean size", "signs": "agree"}, "in_rev-vdW-DF2": {"move_off_the_site_Å": 0.16, "height_over_the_clean_face's_outermost_atoms_Å": -0.16, "nearest_neighbours_Å": {"Pt": [2.67, 2.67, 2.68, 2.77, 2.77, 2.77, 2.78, 2.78, 2.78]}, "bader_charge_e": 0.43, "largest_move_of_a_film_atom_Å": 0.04, "it_and_its_neighbours_Å": "Ru 0.00 0.00 -0.16; Pt 1.05 1.22 -2.29; Pt 0.53 -1.52 -2.29; Pt -1.58 0.30 -2.29; Pt -0.54 -2.71 0.00; Pt -2.08 1.83 0.00; Pt 2.62 0.89 0.00; Pt -2.62 -0.89 0.00; Pt 2.09 -1.82 0.00; Pt 0.54 2.72 0.00"}}, {"site_under_the_outermost_atoms_Å": 2.3, "the_guest_lies": "in the site", "formation_energy_eV": {"rev-vdW-DF2": 0.01, "RPBE": 0.02, "BEEF-vdW": 0.06, "r²SCAN+rVV10": 0.0, "range": "0.06 eV, of values near zero", "signs": "too near zero to tell"}, "energy_over_that_at_4.6_Å_eV": {"rev-vdW-DF2": 0.01, "RPBE": 0.01, "BEEF-vdW": 0.01, "r²SCAN+rVV10": 0.0, "range": "0.01 eV, of values near zero", "signs": "too near zero to tell"}, "in_rev-vdW-DF2": {"move_off_the_site_Å": 0.01, "height_over_the_clean_face's_outermost_atoms_Å": -2.31, "nearest_neighbours_Å": {"Pt": [2.75, 2.75, 2.75, 2.76, 2.76, 2.76, 2.77, 2.78, 2.78, 2.78, 2.78, 2.78]}, "bader_charge_e": 0.5, "largest_move_of_a_film_atom_Å": 0.06, "it_and_its_neighbours_Å": "Ru 0.00 0.00 -2.31; Pt 0.52 -1.50 -4.55; Pt -1.56 0.30 -4.55; Pt 1.04 1.21 -4.55; Pt -1.04 -1.21 -0.05; Pt 1.57 -0.30 -0.05; Pt -0.52 1.51 -0.05; Pt 0.53 2.72 -2.32; Pt 2.10 -1.82 -2.32; Pt -2.62 -0.91 -2.32; Pt 2.62 0.91 -2.32; Pt -2.10 1.82 -2.32; Pt -0.53 -2.73 -2.32"}}, {"site_under_the_outermost_atoms_Å": 4.6, "the_guest_lies": "in the site", "formation_energy_eV": {"rev-vdW-DF2": 0.0, "RPBE": 0.01, "BEEF-vdW": 0.05, "r²SCAN+rVV10": 0.0, "range": "0.05 eV, of values near zero", "signs": "too near zero to tell"}, "in_rev-vdW-DF2": {"move_off_the_site_Å": 0.01, "height_over_the_clean_face's_outermost_atoms_Å": -4.58, "nearest_neighbours_Å": {"Pt": [2.74, 2.74, 2.74, 2.76, 2.76, 2.76, 2.77, 2.77, 2.77, 2.77, 2.77, 2.77]}, "bader_charge_e": 0.47, "largest_move_of_a_film_atom_Å": 0.05, "it_and_its_neighbours_Å": "Ru 0.00 0.00 -4.58; Pt 1.57 -0.30 -2.36; Pt -0.52 1.51 -2.36; Pt -1.05 -1.21 -2.36; Pt 0.52 -1.50 -6.83; Pt -1.56 0.30 -6.83; Pt 1.04 1.21 -6.83; Pt 2.10 -1.81 -4.60; Pt -0.52 -2.72 -4.59; Pt -2.10 1.81 -4.59; Pt -2.62 -0.91 -4.60; Pt 2.62 0.91 -4.60; Pt 0.52 2.72 -4.60"}}], "run_times": ["rev-vdW-DF2 single points on a crystal at several volumes in VASP, 2 runs (1 to 2 atoms): 353 to 370 s each on 16 vCPUs (AMD EPYC, Intel Xeon).", "RPBE single points on a crystal at several volumes in VASP, 2 runs (1 to 2 atoms): 21 to 45 s each on 16 vCPUs (AMD EPYC).", "BEEF-vdW single points on a crystal at several volumes in VASP, 2 runs (1 to 2 atoms): 384 to 467 s each on 16 vCPUs (AMD EPYC).", "r²SCAN+rVV10 single points on a crystal at several volumes in VASP, 2 runs (1 to 2 atoms): 132 s each on 16 vCPUs (AMD EPYC).", "a search with the learned potential PET-MAD, 4 runs (42 atoms): 31 to 50 s each on 16 vCPUs (AMD EPYC, Intel Xeon).", "rev-vdW-DF2 relaxation of a slab in VASP, with the learned potential PET-MAD choosing the steps, 5 runs (42 atoms): 330 to 464 s each on 16 vCPUs (AMD EPYC, Intel Xeon).", "rev-vdW-DF2 single point on a slab in VASP, with Bader's charges by critic2, 4 runs (42 atoms): 341 to 568 s each on 16 vCPUs (AMD EPYC, Intel Xeon).", "RPBE, BEEF-vdW and r²SCAN+rVV10 single points on a slab in VASP, 4 runs (42 atoms): 2,458 to 2,621 s each on 16 vCPUs (AMD EPYC, Intel Xeon).", "rev-vdW-DF2 test for spin in VASP, 4 runs (42 atoms): 704 to 1,244 s each on 16 vCPUs (AMD EPYC, Intel Xeon)."]}